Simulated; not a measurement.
{"formula": "AlWO4", "space_group": "C2/m", "property": "infrared spectrum", "method": {"name": "r²SCAN+U (U = 3 eV on W), from the harmonic vibrations at Γ and the Born charges", "program": "dft", "known_error": "In our tests of r²SCAN on 200 measured infrared and Raman lines of 41 crystals, half of the frequencies were within 1.6% and nine in ten within 7%, soft ones worst, but no intensity was compared with a measurement."}, "notes": ["By symmetry, the optical modes are 10Ag + 8Bg, seen in Raman spectra alone; and 6Au + 9Bu, seen in infrared spectra alone.", "The lines are at their harmonic, transverse frequencies. Stability away from Γ wasn't calculated. Only some are described one by one, mostly the strongest. Intensities are areas, averaged over directions and for a mole of the formula as it's written. A relative one has the largest as 100, and is null where symmetry forbids the line. Brackets give the direction of the field that is absorbed. Only the main shares of the kinetic energy are given. A line with no motion named may still stretch bonds.", "The values leave out spin–orbit coupling.", "The remaining notes are on the crystal's structure and ground state.", "In our tests on oxides, the gap in r²SCAN with a U missed measured ones by 0.5 eV on average, and was about as often too wide as too narrow."], "caution": "Some of these results are doubtful; see the notes after them.", "structure": {"cell": {"a": 9.114, "b": 5.726, "c": 4.562, "beta": 92.34}, "sites": [["Al", "4i", 0.2393, 0, 0.5108], ["W", "4g", 0, 0.2721, 0], ["O", "4i", 0.0973, 0, 0.8007], ["O", "4i", 0.385, 0, 0.2221], ["O", "8j", 0.1506, 0.2544, 0.3027]], "relaxed_in": "r²SCAN+U (U = 3 eV on W)", "starting_structure": "a measured one from the Crystallography Open Database"}, "values": {"infrared_active_lines": 15, "strongest_line_cm-1": 259, "its_intensity_km_per_mol": 1457, "total_intensity_km_per_mol": 7198, "highest_polar_longitudinal_frequency_cm-1": 900, "lines": [{"frequency_cm-1": 158, "symmetry": "Bg", "relative_intensity": null, "raman_active": true, "kinetic_energy": "W 96%"}, {"frequency_cm-1": 259, "symmetry": "Bu (⊥ b)", "relative_intensity": 100, "raman_active": false, "kinetic_energy": "O 80%"}, {"frequency_cm-1": 434, "symmetry": "Bu (⊥ b)", "relative_intensity": 55, "raman_active": false, "kinetic_energy": "Al 79%, O 19%", "motion": "stretches Al–O"}, {"frequency_cm-1": 436, "symmetry": "Au (∥ b)", "relative_intensity": 94, "raman_active": false, "kinetic_energy": "Al 50%, O 48%", "motion": "stretches Al–O"}, {"frequency_cm-1": 455, "symmetry": "Bu (⊥ b)", "relative_intensity": 30, "raman_active": false, "kinetic_energy": "Al 83%", "motion": "stretches Al–O"}, {"frequency_cm-1": 500, "symmetry": "Au (∥ b)", "relative_intensity": 23, "raman_active": false, "kinetic_energy": "O 98%", "motion": "stretches W–O"}, {"frequency_cm-1": 588, "symmetry": "Bu (⊥ b)", "relative_intensity": 92, "raman_active": false, "kinetic_energy": "O 95%", "motion": "stretches W–O"}, {"frequency_cm-1": 702, "symmetry": "Au (∥ b)", "relative_intensity": 25, "raman_active": false, "kinetic_energy": "O 100%", "motion": "stretches W–O"}, {"frequency_cm-1": 807, "symmetry": "Bu (⊥ b)", "relative_intensity": 29, "raman_active": false, "kinetic_energy": "O 94%", "motion": "stretches W–O"}, {"frequency_cm-1": 895, "symmetry": "Ag", "relative_intensity": null, "raman_active": true, "kinetic_energy": "O 100%", "motion": "stretches W–O and Al–O"}], "all_absorbing_lines_cm-1": [165, 259, 324, 342, 348, 434, 436, 455, 500, 523, 564, 588, 652, 702, 807], "their_relative_intensities": [15, 100, 4, 2, 7, 55, 94, 30, 23, 2, 5, 92, 11, 25, 29]}, "ground_state": {"method": "r²SCAN+U", "program": "dft", "energy_above_hull_meV_per_atom": 0, "magnetic_order": "none"}, "notes_on_the_results": {"notes": ["The second strongest line, at 436 cm⁻¹, is 94% as strong as the strongest, so a small error could make them change places.", "The Born charges, as means over directions and each element's atoms, are 3.86 for Al, 5.23 for W and −2.27 for O.", "The remaining notes are on the crystal's structure and ground state.", "Two compounds that might be among its lowest competing phases, W₈O₂₁ (from the Materials Project, space group Pbam, with 116 atoms in its primitive cell) and W₂₅O₇₃ (from the Materials Project, space group P2/c, with 196 atoms in its primitive cell), went uncalculated, so the energy above the hull may be too low."]}, "run_times": {"this_property": ["r²SCAN+U DFPT Γ-point phonons, permittivity and Born charges with their ground state (12 atoms, 120 k-points, 480-point k-mesh for the field's response in a reduced basis): 3.3 min on 16 vCPUs (AMD EPYC)."]}}